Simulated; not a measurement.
{"formula": "Co3Se4", "space_group": "C2/m", "property": "orbital make-up of the electronic states", "method": {"name": "r²SCAN, with Löwdin's projections of the states", "program": "our DFT code", "known_error": "In our tests on 61 crystals, our DFT code and VASP agreed within 0.05 eV on a centre and 1 point on a share nine times in ten, but another choice of orbitals often changes a share by 10 to 60% of itself, and typically moves a centre by 0.1 eV, or by 0.3 for an early metal's d and 0.7 for a metal's p."}, "notes": ["Our DFT code projects the states on free atoms' orbitals, made orthogonal by Löwdin's method, and our own script averages over energy, so counts and shares are approximate.", "A shell's centre is the mean energy of the middle 80% of its filled states, over all its element's atoms, and its marks are the means around their 10% and 90% points. Its count includes its share of the bonds, so a formally empty shell has one too.", "Energies are from the Fermi level, and states are counted down to −12 eV, or −17 for Se 4p. A shell may have gaps between its marks, so its centre is a mean and needn't be a level. Weight in a distant band can pull a mark far out, and the centre too.", "Densities of states are of both spins, and are converged to about 5%, except beside narrow peaks and in dips. Those at the Fermi level are averaged over about 0.1 eV, so beside a steep edge they take in its tail.", "The rest of the states lies in shells that aren't named, such as most elements' outer s, or in no orbital, as between the atoms. Most metals' empty p shells aren't projected on, so their neighbours' counts and shares take in part of that weight.", "These states are calculated without spin–orbit coupling, which would split Se 4p.", "The remaining notes are on the crystal's structure and ground state.", "A real form can lie above another if it is made at high pressure or temperature. DFT can also misrank two forms, as r²SCAN puts rutile above anatase, and hcp Co above bcc.", "r²SCAN can give a metal moments that are too large, or that the real one lacks, and can choose the wrong order."], "caution": "The crystal's structure or ground state is in some doubt; see the notes after the results.", "values": {"filled_shells": {"Co 3d": {"electrons_per_atom": 7.7, "centre_eV": -2.42, "lower_mark_eV": -4.8, "upper_mark_eV": -1.1}, "Se 4p": {"electrons_per_atom": 4.5, "centre_eV": -4.26, "lower_mark_eV": -6.6, "upper_mark_eV": -1.3}}, "states_at_the_fermi_level_per_eV_per_atom": 0.1, "mean_states_per_eV_per_atom_in_ranges_from_the_fermi_level": {"−1.5 to 0 eV": 0.71, "−0.3 to 0 eV": 0.094, "0 to 0.3 eV": 0.6, "0 to 1.5 eV": 0.74}, "shares_at_the_fermi_level_percent": {"Co 3d": 67, "Se 4p": 26, "the rest": 7}, "states_at_the_fermi_level_per_eV_per_atom_of_its_element": {"Co 3d": 0.16, "Se 4p": 0.048}}, "structure": {"cell": {"a": 12.323, "b": 3.57, "c": 6.181, "beta": 119.66}, "sites": [["Co", "2a", 0, 0, 0], ["Co", "4i", 0.2544, 0, 0.2438], ["Se", "4i", 0.1337, 0, 0.8035], ["Se", "4i", 0.3633, 0, 0.6968]], "relaxed_in": "r²SCAN", "starting_structure": "a measured one from the Crystallography Open Database"}, "ground_state": {"method": "r²SCAN", "program": "our DFT code", "energy_above_hull_meV_per_atom": 36, "magnetic_order": "antiferromagnetic"}, "notes_on_the_results": {"notes": ["Within 1.5 eV of the Fermi level the density of states, per eV and atom and averaged over about 0.1 eV, is highest (2.04) at the lower end of that range. Within 1.5 eV of the Fermi level it is lowest (0.075) at −0.10 eV.", "The remaining notes are on the crystal's structure and ground state.", "The crystal lies 36 meV per atom above another structure of this formula, one from the Materials Project in space group Fd-3m.", "The ground state's bands, in r²SCAN, touch or overlap only slightly, and that functional can close a real gap."]}, "run_times": {"this_property": ["Our DFT code, r²SCAN single point with density of states (14 atoms, 294 k-points, 1,440-point k-mesh for the density of states, spin-polarised): 5.2 min on 16 vCPUs (AMD EPYC)."]}}